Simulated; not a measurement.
{"formula": "AcTh2GeN5", "space_group": "I4/mcm", "property": "spin–orbit splittings at the band edges", "method": {"name": "r²SCAN with spin–orbit coupling", "program": "dft", "known_error": "In our tests on 11 semiconductors with no atom heavier than tellurium, r²SCAN's split-off energies were typically 5% under the measured ones (in Carrier and Wei, arXiv:cond-mat/0403409), while its gaps are usually too narrow, and its spin splittings have had only one test against measurement (Sakano et al., arXiv:1205.3005)."}, "notes": ["The bands, and so the gap, were made self-consistent with spin–orbit coupling, with no atom moved.", "The crystal has an inversion, which with time reversal keeps every level twofold, so no band's spins are split.", "Coordinates of k are in the reciprocal axes of the conventional cell.", "The remaining notes are on the crystal's structure and ground state.", "The gap in r²SCAN is typically 20 to 30% too narrow, by our tests."], "values": {"r²SCAN_gap_without_the_coupling_eV": 2.17, "r²SCAN_gap_with_the_coupling_eV": 2.11, "valence_top_at": "Γ", "conduction_bottom_at": "zone-boundary point k = (0, 0, 1)", "valence_spin_splitting_meV": 0, "valence_spin_splitting_coefficient_α_eV_Å": 0, "conduction_spin_splitting_meV": 0, "conduction_spin_splitting_coefficient_α_eV_Å": 0}, "structure": {"cell": {"a": 6.885, "c": 11.481}, "sites": [["Ac", "4a", 0, 0, 0.25], ["Th", "8h", 0.1827, 0.6827, 0], ["Ge", "4b", 0, 0.5, 0.25], ["N", "4c", 0, 0, 0], ["N", "16l", 0.1436, 0.6436, 0.3581]], "relaxed_in": "r²SCAN", "starting_structure": "a calculated one from the Alexandria database"}, "ground_state": {"method": "r²SCAN", "program": "dft", "energy_above_hull_meV_per_atom": 0, "magnetic_order": "none"}, "notes_on_the_results": {"notes": ["Without the coupling, neither edge is a threefold level that lies clear of the other bands, so no split-off energy is given."]}, "run_times": {"this_property": ["r²SCAN+SOC single point with band energies (18 atoms, 32 k-points, with a search for the band edges over many further k-points): 4.2 min on 16 vCPUs (Intel Xeon)."]}}